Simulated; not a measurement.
{"formula": "PbTiO3", "space_group": "P4mm", "property": "a dopant's or impurity's charge states, levels and formation energy", "of": {"defect": "Sn on Pb's site"}, "series": ["Guests on Pb's site in PbTiO3 (P4mm)", "Sn on Pb's site in different crystals"], "results": {"r²SCAN": {"method": {"name": "r²SCAN supercell at one k-point, searched from several starting structures in PBEsol, corrected for its size, and set against HSE06's band edges, with the energies of the states that are stable or nearly so from a larger supercell of 115 atoms", "program": "VASP 6.6.1 for the supercells and the alignment of the band edges, and our DFT code for the host's permittivities, gap in HSE06 and competing phases, with our own scripts for the search, the relaxations and the size correction", "known_error": "As it's run here, against 16 measured levels of s and p elements on a site (12 in Si or Ge), this method was 0.09 eV off on average, or 7% of the gap (34% at worst), where guessing mid-gap is 31% off. That passed our mark. It gave no value for 2 more. The tests of the method as it's run here weren't blind: the calculation, and our rules for which values count, were refined after results on those cases had been seen, though nothing was fitted to them. Formation energies were checked only for 8 interstitial 3d metals in Si, and were 0.43 eV (16%) from measured ones on average, and mostly too low.", "formation_energies": "They are VASP's, all lowered by 0.03 eV, which is our DFT code's difference from it on single points at a charge of 0, each with its own elements. That is because VASP's PAW files here are lighter."}, "values": {"host_band_gap_in_HSE06_eV": 3.06, "stable_charges": [2, 0], "transition_levels": [{"charges": "+2/0", "above_valence_band_eV": 1.04, "below_conduction_band_eV": 2.02}], "formation_energy_with_fermi_level_at_valence_band_top_eV": {"+2": -1.51, "0": 0.56}, "formation_energy_with_fermi_level_in_mid_gap_eV": 0.56, "growth_for_these_energies": {"favours_the_defect": "most", "chemical_potentials_from_elements_at_0_K_eV": {"Sn": -0.23, "Pb": 0.0}, "in_equilibrium_with": ["elemental Pb", "solid SnO₂ from the Materials Project", "solid PbTi₃O₇ from the Materials Project"]}}, "bader_charges": {"method": "Bader's partition of r²SCAN's density in our DFT code, on VASP's structures and spins, in units of e. They are usually much smaller than formal charges.", "by_the_cell's_charge": {"+2": {"guest": 2.54, "atom_that_it_replaces": 1.43, "nearest_neighbours": [{"element": "O", "count": 8, "mean_charge": -1.22, "in_the_perfect_crystal": -1.22}]}, "0": {"guest": 1.47, "atom_that_it_replaces": 1.43, "nearest_neighbours": [{"element": "O", "count": 4, "mean_charge": -1.29, "in_the_perfect_crystal": -1.27}]}}}, "second_code": {"method": "Our DFT code repeated the stable states in r²SCAN as single points on VASP's structures and spins, with its own PAW files and its own energies of the elements. It then searched each for a lower electronic state, with the spin free and the atoms held. The structures, the band edges, any change in a larger supercell and any hydrogen-like estimate are taken from the first calculation, so those aren't checked.", "levels_above_valence_band": {"(+2/0)": {"VASP_eV": 1.04, "dft_eV": 1.04, "difference_as_percent_of_the_gap": 0.1}}, "formation_energy_from_the_elements_in_mid_gap": {"VASP_eV": 0.37, "dft_eV": 0.34, "difference_as_percent": -8.1}, "search_by_charge": {"+2": "It found no state more than 0.05 eV lower.", "0": "It found no state more than 0.05 eV lower."}}, "g0w0": {"method": "Our DFT code ran G₀W₀ from r²SCAN, without spin–orbit coupling, on the host's own cell, with a k-mesh of 4×4×3, and on the defect's closed shells, with the supercell's 60 sites and one k-point. A closed shell's quasiparticle gives the level with the atoms held, and our own code corrects that for the cell's size, taking its charge as a point. VASP's energy of the relaxation that follows is added where an electron leaves, and subtracted where one arrives. A level that takes several electrons at once is the mean of its steps. These levels weren't converged in the cell's size or checked against measurements, and a d or f level can depend strongly on the functional from which G₀W₀ starts.", "host's_gap_eV": 3.33, "levels": {"(+2/0)": {"r²SCAN's_level_as_percent_of_HSE06's_gap": 34, "G₀W₀'s_level_above_its_valence_band_eV": 1.18, "as_percent_of_its_gap": 35, "steps": [{"from_charge": 2, "to_charge": 1, "G₀W₀'s_level_with_the_atoms_held_eV": 2.76, "r²SCAN's_relaxation_energy_eV": 1.4, "change_in_a_larger_supercell_eV": 0.19}, {"from_charge": 0, "to_charge": 1, "G₀W₀'s_level_with_the_atoms_held_eV": -0.1, "r²SCAN's_relaxation_energy_eV": 0.85, "change_in_a_larger_supercell_eV": 0.05}]}}}}, "HSE06": {"method": {"name": "HSE06 supercell at one k-point, with the atoms relaxed from where r²SCAN left them after a search in PBEsol, and corrected for its size, with r²SCAN's changes of energy in a larger supercell of 115 atoms", "program": "Our DFT code, after the semilocal runs in VASP 6.6.1, with our own scripts for the search, the relaxations and the size correction", "known_error": "As it's run here, against 18 measured levels of s and p elements on a site (13 in Si or Ge), this method was 0.08 eV off on average, or 9% of the gap (36% at worst), and mostly too high, where guessing mid-gap is 32% off. That passed our mark. The tests of the method as it's run here weren't blind: the calculation, and our rules for which values count, were refined after results on those cases had been seen, though nothing was fitted to them."}, "values": {"host_band_gap_eV": 3.12, "stable_charges": [2, 0], "transition_levels": [{"charges": "+2/0", "above_valence_band_eV": 1.03, "below_conduction_band_eV": 2.09}]}}, "DD-RSH-CAM": {"method": {"name": "DD-RSH-CAM supercell at one k-point, with the atoms relaxed from where r²SCAN left them after a search in PBEsol, and corrected for its size, with r²SCAN's changes of energy in a larger supercell of 115 atoms", "program": "Our DFT code, after the semilocal runs in VASP 6.6.1, with our own scripts for the search, the relaxations and the size correction", "known_error": "As it's run here, against 16 measured levels of s and p elements on a site (13 in Si or Ge), this method was 0.10 eV off on average, or 10% of the gap (42% at worst), and mostly too high, where guessing mid-gap is 31% off. That passed our mark. It gave no value for 2 more. The tests of the method as it's run here weren't blind: the calculation, and our rules for which values count, were refined after results on those cases had been seen, though nothing was fitted to them."}, "values": {"host_band_gap_eV": 3.86, "stable_charges": [2, 0], "transition_levels": [{"charges": "+2/0", "above_valence_band_eV": 1.29, "below_conduction_band_eV": 2.57}]}}}, "agreement": "The functionals r²SCAN, HSE06 and DD-RSH-CAM agree that this defect can turn positive (a donor level), and that it is stable at a charge of +2 and 0. A level counts here however deep it is, and needn't dope the crystal. The one level that can be compared is (+2/0): r²SCAN, HSE06 and DD-RSH-CAM put it 34%, 33% and 33% of the way up their gaps, and differ by 1% of the gap. These results aren't independent: the hybrids start from r²SCAN's structures and spins, or from each other's, and try no other charge, and r²SCAN takes HSE06's band edges.", "formation_energy_from_the_elements_in_mid_gap": {"about": "The guest comes from its element at 0 K, and any atom that it replaces returns to its own, so no compound limits their chemical potentials. The Fermi level is in the middle of HSE06's gap, and each method has its own lowest charge there. The elements have r²SCAN's structures and magnetic orders in each method, but for weak moments and moves worth under 0.05 eV, and any change that r²SCAN found in a larger supercell is added in each. Unless it's noted otherwise, the r²SCAN and rev-vdW-DF2 values are VASP's, shifted by our DFT code's difference from it on single points in r²SCAN. The HSE06 value comes from the same code and supercells as its levels, with no dispersion forces. The rev-vdW-DF2 value comes from single points in VASP on r²SCAN's structures and spins, at each charge within 0.5 eV of the lowest in r²SCAN. HSE06's and rev-vdW-DF2's formation energies haven't been checked against measurements.", "r²SCAN": {"program": "VASP, shifted towards our DFT code", "charge": 0, "energy_eV": 0.34}, "HSE06": {"program": "our DFT code", "charge": 0, "energy_eV": 0.18, "by_charge_with_fermi_level_at_valence_band_top_eV": {"+2": -1.88, "0": 0.18}}, "rev-vdW-DF2": {"program": "VASP, shifted towards our DFT code", "charge": 0, "energy_eV": 0.05}, "agreement": {"on_the_sign": "too near zero to tell", "spread_eV": 0.29, "spread_as_percent_of_the_mean_size": 153}}, "explaining_quantities": {"about": "These are for the first supercell, and the charges that came out stable, except those whose energy is only an estimate. Each functional relaxes from the last one's structure, and stops once it's predicted to gain under 8 meV more (16 in r²SCAN, after its first step), so distances may be a few hundredths of an Å off its own minimum, or still the last one's. One k-point can split bonds that should be equal, by as much as 6% for a soft centre in a narrow gap, and so a splitting of that size doesn't show a real distortion. A guest's move off its site may be false too. Orbitals are Kohn–Sham ones at the supercell's one k-point, which misses the band edges, and count from that functional's own valence-band top with no correction for the cell's charge, so they aren't transition levels. The nearest atoms needn't all be bonded.", "host_band_edges_on_r²SCAN's_structure_with_the_mean_potentials_aligned": {"r²SCAN": {"valence_band_top_eV": 0.0, "conduction_band_bottom_eV": 2.14}, "HSE06": {"valence_band_top_eV": -0.37, "conduction_band_bottom_eV": 2.69}}, "host_static_permittivity_in_r²SCAN_principal_values": [16.8, 52.2, 52.2], "r²SCAN": {"moments_and_shares": "within VASP's atomic spheres", "nearest_atoms_of_the_replaced_atom_Å": {"O": [2.48, 2.49, 2.49, 2.49, 2.8, 2.8, 2.81, 2.81]}, "by_charge": {"+2": {"nearest_atoms_Å": {"O": [2.19, 2.2, 2.22, 2.23, 2.26, 2.3, 2.32, 2.39]}, "guest_off_its_site_Å": 0.26, "largest_move_of_a_host_atom_Å": 0.71, "the_cell's_moment_μB": 0, "highest_filled_orbital": {"eV": -0.65, "percent_on_the_guest": 0}, "lowest_empty_orbital": {"eV": 1.93, "percent_on_the_guest": 30}}, "0": {"no_atom_moved_in_this_functional": true, "nearest_atoms_Å": {"O": [2.32, 2.32, 2.32, 2.33, 2.9, 2.91, 2.92, 2.92]}, "guest_off_its_site_Å": 0.19, "largest_move_of_a_host_atom_Å": 0.07, "the_cell's_moment_μB": 0, "highest_filled_orbital": {"eV": -0.04, "percent_on_the_guest": 38}, "lowest_empty_orbital": {"eV": 2.11, "percent_on_the_guest": 0}}}}, "HSE06": {"moments_and_shares": "Hirshfeld's and Voronoi's, in our DFT code", "nearest_atoms_of_the_replaced_atom_Å": {"O": [2.46, 2.46, 2.46, 2.46, 2.82, 2.82, 2.82, 2.82]}, "by_charge": {"+2": {"nearest_atoms_Å": {"O": [2.15, 2.16, 2.19, 2.2, 2.28, 2.32, 2.34, 2.43]}, "guest_off_its_site_Å": 0.26, "largest_move_of_a_host_atom_Å": 0.72, "the_cell's_moment_μB": 0, "highest_filled_orbital": {"eV": -0.68, "percent_on_the_guest": 0}, "lowest_empty_orbital": {"eV": 2.73, "percent_on_the_guest": 27}}, "0": {"no_atom_moved_in_this_functional": true, "nearest_atoms_Å": {"O": [2.3, 2.3, 2.3, 2.31, 2.92, 2.93, 2.94, 2.95]}, "guest_off_its_site_Å": 0.19, "largest_move_of_a_host_atom_Å": 0.07, "the_cell's_moment_μB": 0, "highest_filled_orbital": {"eV": 0.01, "percent_on_the_guest": 38}, "lowest_empty_orbital": {"eV": 3.13, "percent_on_the_guest": 0}}}}, "DD-RSH-CAM": {"moments_and_shares": "Hirshfeld's and Voronoi's, in our DFT code", "nearest_atoms_of_the_replaced_atom_Å": {"O": [2.45, 2.45, 2.45, 2.45, 2.83, 2.83, 2.83, 2.83]}, "by_charge": {"+2": {"nearest_atoms_Å": {"O": [2.14, 2.15, 2.17, 2.18, 2.27, 2.32, 2.34, 2.44]}, "guest_off_its_site_Å": 0.25, "largest_move_of_a_host_atom_Å": 0.72, "the_cell's_moment_μB": 0, "highest_filled_orbital": {"eV": -0.67, "percent_on_the_guest": 0}, "lowest_empty_orbital": {"eV": 3.31, "percent_on_the_guest": 28}}, "0": {"nearest_atoms_Å": {"O": [2.27, 2.28, 2.28, 2.28, 2.94, 2.95, 2.95, 2.96]}, "guest_off_its_site_Å": 0.21, "largest_move_of_a_host_atom_Å": 0.07, "the_cell's_moment_μB": 0, "highest_filled_orbital": {"eV": 0.14, "percent_on_the_guest": 43}, "lowest_empty_orbital": {"eV": 3.87, "percent_on_the_guest": 0}}}}}, "structure": {"host": {"relaxed_in": "r²SCAN", "relaxed_by": "our DFT code", "cell": {"a": 3.842, "c": 4.483}, "sites": [["Pb", "1a", 0, 0, 0], ["Ti", "1b", 0.5, 0.5, 0.4515], ["O", "1b", 0.5, 0.5, 0.8398], ["O", "2c", 0.5, 0, 0.3487]], "starting_structure": "a measured one from the Crystallography Open Database"}, "defect_in_r²SCAN": {"supercell_vectors_Å": [[7.685, -3.842, 4.483], [3.842, 7.685, -4.483], [-3.842, 7.685, 4.483]], "the_16_nearest_atoms_from_the_guest_by_charge_Å": {"+2": [["O", -1.8, 0.02, 1.25], ["O", 1.8, 0.0, 1.28], ["O", -0.01, -1.82, 1.27], ["O", -0.01, 1.84, 1.25], ["O", -1.42, -1.4, -1.07], ["O", 1.46, 1.47, -1.02], ["O", 1.47, -1.45, -1.04], ["O", -1.49, 1.54, -1.06], ["Ti", 1.92, 1.95, 1.79], ["Ti", 1.94, -1.92, 1.84], ["Ti", -1.93, -1.93, 1.86], ["Ti", -1.93, 1.98, 1.81], ["Pb", -3.75, 0.01, -0.27], ["Ti", -1.81, -1.78, -2.79], ["Ti", 1.84, -1.79, -2.76], ["Ti", 1.84, 1.85, -2.73]], "0": [["O", 0.0, 1.88, 1.36], ["O", -1.89, 0.0, 1.35], ["O", 1.88, 0.0, 1.36], ["O", 0.01, -1.89, 1.36], ["O", -1.95, 1.96, -0.86], ["O", -1.96, -1.97, -0.86], ["O", 1.98, 1.97, -0.86], ["O", 1.98, -1.96, -0.87], ["Ti", -1.93, 1.93, 1.84], ["Ti", -1.93, -1.94, 1.84], ["Ti", 1.94, 1.94, 1.84], ["Ti", 1.94, -1.93, 1.85], ["O", -1.93, 0.0, -3.07], ["O", 0.01, 1.93, -3.08], ["O", 0.0, -1.94, -3.07], ["O", 1.93, 0.0, -3.08]]}}}, "notes": {"on all the methods": ["Charges from +2 to −2 were calculated, in a supercell of 60 atoms whose images lie 9.7 Å apart. There, at one mean-value k-point, away from Γ, VASP relaxed 41 defect structures with PBEsol, and then, with r²SCAN, the best at each charge that the defect held. A relaxation stops, often at its first step in the second functional, once it is predicted to gain under 4 meV more in the first or 8 meV in the second (16 after its first step), and that gain is counted. One that runs out of steps may have up to 50 meV left. The size correction (after Kumagai and Oba) uses a static permittivity of 17 to 52 by axis. Of the structures in PBEsol, 20 began from random distortions, at charges of +2, +1 and 0. Where PBEsol left other forms near the best there, the lowest few were relaxed in r²SCAN too. Last, four in PBEsol began from the best structure of a nearby charge. That stage found no clearly lower state that is counted. Since the first supercell's size can decide between close structures, one more of them, at a charge of +2, was relaxed in r²SCAN in a larger one too. No clearly lower state came of that.", "An electron that might trap itself beside it wasn't sought.", "Only the nearest neighbours are listed, so longer bonds may be left out.", "Every value leaves out spin–orbit coupling, which in r²SCAN narrows the host's gap by 0.02 eV (1%).", "The host was relaxed with its symmetry kept. On a coarser k-mesh that both codes took, VASP's gap with the supercell's PAW files differs from our DFT code's in HSE06 by −0.065 eV (−2.1%), and in DD-RSH-CAM by −0.062 eV (−1.7%). The conduction-band bottom is set by our DFT code's gap, so depths below it from VASP's cells would change by as much against VASP's own.", "DD-RSH-CAM's share of exact exchange comes from the electronic permittivity in r²SCAN, and wasn't made self-consistent. Fitted to the screening in the random-phase approximation on r²SCAN's bands, its inverse range is 1.40 Å⁻¹.", "The search can still miss a lower structure. In 91 settled defects of a random sample, twelve further random starting structures at each charge that they held lowered the least energy at some Fermi level by over 0.1 eV in 11, in r²SCAN's first supercell. The median of those falls was 0.4 eV (17% of the gap), and the largest 1.9 eV. Counting unstable charges too, 27 of 424 states fell by over 0.1 eV. This record's values include no such further random structures.", "To scale any error here, 0.1 eV is 3.3% of this crystal's gap in HSE06. The tests and other runs of ours that the methods' notes cite mostly used earlier builds of the programs."], "on r²SCAN": ["Aligned by the mean electrostatic potential, HSE06's valence-band top lies 0.37 eV below r²SCAN's, and its conduction-band bottom 0.55 eV above r²SCAN's, whose gap is 2.14 eV with the supercell's settings. Unless it is said below, a deep level stays put while those edges move, so its depth changes by that edge's shift.", "With r²SCAN, VASP also relaxed the states that are stable or nearly so in a larger supercell, of 115 atoms whose images lie 12.2 Å apart, and corrected them likewise. That changed their energies by −0.24 eV at +2, −0.05 eV at +1, −0.04 eV at +1 with the hole trapped and 0.00 eV at 0. The results include those changes, while the structures and the relaxation that follows a capture are the first cell's. Any other charge takes the change of the nearest one that was repeated without a trapped carrier. Counting from the valence-band top, the first cell alone gave (+2/0) at 0.92 eV. A still larger cell might move (+2/0) by up to as much again, either way.", "The level (+2/0) takes more than one electron at once (negative U), and there the charge +1 lies 0.12 eV higher with its hole self-trapped (and its self-interaction taken out).", "At a charge of 0, it has 8 O at 2.32 to 2.92 Å, where Pb had 8 O at 2.48 to 2.81 Å. At a charge of +2, it has 8 O at 2.19 to 2.39 Å, where Pb had 8 O at 2.48 to 2.81 Å, and lies 0.3 Å off the site, and 4 O atoms have moved 0.6 to 0.7 Å towards the defect's site.", "The following capture's numbers are only for information, and aren't settled, since one of its two states is never stable. At a charge of +1 the defect can capture an electron from the conduction-band bottom, which frees 2.14 eV. The atoms then move, by 3.1 amu^½ Å in mass-weighted distance, and give 0.86 eV to phonons, so the emission peaks at 1.28 eV. Of that relaxation, 0.28 eV is the correction for the cell's size, mostly for the ions' polarisation beyond it. The motion and its forces are only those within the cell. By the forces that set off that motion, the phonons' mean energy is 53 meV, and so the Huang–Rhys factor is 16. That makes the band 0.50 eV wide at half its height in the cold, and 0.57 eV at 300 K. The two states' parabolas cross 0.47 eV up, which is the classical barrier to capture without light. Any error in HSE06's gap passes into these energies. This capture is at the level (+1/0), 0.92 eV above the valence-band top and 2.14 eV below the conduction-band bottom. That isn't among the levels above, since the state at a charge of +1 misses being stable by 0.12 eV where it comes nearest. In that state the hole traps itself. 49% of its orbital is on one Sn. The Sn's 4 bonds to O, of 2.32 Å, shorten by 0.18 Å. The Sn moves 0.26 Å relative to those neighbours.", "With the Fermi level at the valence-band top, the formation energy is −0.35 eV at a charge of +1. By these runs that charge is never stable.", "O₂ is taken as no richer than at 1000 K and 1 bar, and all else is at 0 K. With the Fermi level less than 0.76 eV above the valence-band top its energy is below zero, so it would form until it had pushed the Fermi level back.", "In such a compound of Pb and Ti, HSE06's gap may be too wide as well as too narrow, and the levels' depths err with it. The edges' error also passes into the formation energies of charged states, and of those with a shallow or localised carrier.", "The chemical potentials rest on energies at 0 K in r²SCAN, by our DFT code, of the elements, the host and any competing phases, each relaxed within its symmetry and searched for lower magnetic states in small cells. Those phases were picked from lists of known and predicted crystals by earlier calculations and learned potentials' estimates, so one may have been missed. Unmeasured cells that seem to be only the host with a little of the guest weren't counted."], "on HSE06": ["Our DFT code then relaxed the perfect cell and four of the defect's structures in HSE06, on the same lattice. The perfect cell's atoms moved by up to 0.04 Å, which gained 0.22 eV, and the defect's structures were given the same moves beforehand. The valence-band top and the gap of 3.12 eV are HSE06's by our DFT code for the crystal's own cell, whose atoms were relaxed likewise, but on a k-mesh and with its symmetry kept. That widened the gap by 0.06 eV.", "At each structure's end our DFT code searched for a lower electronic state, with the net spin free. The atoms were held in that search, so it can miss a state that is lower only once they have moved. For the states that count it found none more than 0.03 eV lower.", "With r²SCAN, VASP also relaxed the states that are stable or nearly so in a larger supercell, of 115 atoms whose images lie 12.2 Å apart, and corrected them likewise. That changed their energies by −0.24 eV at +2, −0.04 eV at +1 and 0.00 eV at 0. HSE06 wasn't run in that cell, and its energies at those charges are given the same changes. A still larger cell might move a level by up to as much again, either way. Any other charge takes the change of the nearest one that was repeated without a trapped carrier. Where its own hole is spread and not trapped, that state takes the change of the one without it.", "As the Fermi level rises through the gap, the defect's charge goes from +2 to 0. (+2/0) lies 1.03 eV above the valence-band top and 2.09 eV below the conduction-band bottom. It takes more than one electron at once (negative U), and there the charge +1 lies 0.17 eV higher. No negative state was found to be stable in the gap.", "Counting from the valence-band top, the study from r²SCAN's energies, in HSE06's gap of 3.06 eV on r²SCAN's structure, has (+2/0) at 1.04 eV.", "At a charge of 0, it has 8 O at 2.30 to 2.95 Å, where Pb had 8 O at 2.45 to 2.83 Å. At a charge of +2, it has 8 O at 2.15 to 2.43 Å, where Pb had 8 O at 2.45 to 2.83 Å, and lies 0.3 Å off the site, and 4 O atoms have moved 0.6 to 0.7 Å towards the defect's site.", "The defect's own relaxation in HSE06 gained 0.03 eV at +2, 0.01 eV at +1 and 0.00 eV at 0.", "The following capture's numbers are only for information, and aren't settled, since one of its two states isn't counted as stable. At a charge of +2 the defect can capture an electron from the conduction-band bottom, which frees 1.92 eV. The atoms then move, by 7.7 amu^½ Å in mass-weighted distance, and give 1.72 eV to phonons, so the emission peaks at 0.20 eV. Of that relaxation, 0.26 eV is the correction for the cell's size, mostly for the ions' polarisation beyond it. The motion and its forces are only those within the cell. By the forces that set off that motion, the phonons' mean energy is 39 meV, and so the Huang–Rhys factor is 44. That makes the band 0.61 eV wide at half its height in the cold, and 0.76 eV at 300 K. The two states' parabolas cross 0.01 eV up, which is the classical barrier to capture without light. Any error in HSE06's gap passes into these energies. This capture is at the level (+2/+1), 1.19 eV above the valence-band top and 1.92 eV below the conduction-band bottom. That isn't among the levels above, since the state at a charge of +1 misses being stable by 0.17 eV where it comes nearest. In that state, with one unpaired electron and 51% of the atoms' spin on one Sn, it has 8 O at 2.11 to 2.93 Å, where Pb had 8 O at 2.45 to 2.83 Å, and lies 0.4 Å off the site.", "In such a compound of Pb and Ti, HSE06's gap may be too wide as well as too narrow, and the levels' depths err with it."], "on DD-RSH-CAM": ["Our DFT code then relaxed the perfect cell and four of the defect's structures in DD-RSH-CAM, on the same lattice. The perfect cell's atoms moved by up to 0.05 Å, which gained 0.43 eV, and the defect's structures were given the same moves beforehand. The valence-band top and the gap of 3.86 eV are DD-RSH-CAM's by our DFT code for the crystal's own cell, whose atoms were relaxed likewise, but on a k-mesh and with its symmetry kept. That widened the gap by 0.10 eV. DD-RSH-CAM's share of exact exchange falls from 100% at short range to 17% at long range, which is the inverse of the crystal's electronic permittivity, and is half way between at 0.3 Å. Where a band edge is made of d levels whose shell isn't full, DD-RSH-CAM's gap can be far too wide: by 1 to 3 eV in the monoxides from MnO to NiO (Liu et al., 2020, J. Phys.: Condens. Matter 32, 015502). In our tests it is 0.7 eV too wide in TiO₂, whose shell is empty, and in LiCoO₂, whose cobalt has no moment, it is 6.5 eV where HSE06 gives 4.2.", "At each structure's end our DFT code searched for a lower electronic state, with the net spin free. The atoms were held in that search, so it can miss a state that is lower only once they have moved. For the states that count it found none more than 0.03 eV lower.", "With r²SCAN, VASP also relaxed the states that are stable or nearly so in a larger supercell, of 115 atoms whose images lie 12.2 Å apart, and corrected them likewise. That changed their energies by −0.24 eV at +2, −0.04 eV at +1 and 0.00 eV at 0. DD-RSH-CAM wasn't run in that cell, and its energies at those charges are given the same changes. A still larger cell might move a level by up to as much again, either way. Any other charge takes the change of the nearest one that was repeated without a trapped carrier. Where its own hole is spread and not trapped, that state takes the change of the one without it.", "As the Fermi level rises through the gap, the defect's charge goes from +2 to 0. (+2/0) lies 1.29 eV above the valence-band top and 2.57 eV below the conduction-band bottom. It takes more than one electron at once (negative U), and there the charge +1 lies 0.12 eV higher. No negative state was found to be stable in the gap.", "Counting from the valence-band top, the study from r²SCAN's energies, in HSE06's gap of 3.1 eV, has (+2/0) at 1.04 eV. That puts (+2/0) 2.02 eV below HSE06's conduction-band bottom.", "At a charge of 0, it has 8 O at 2.27 to 2.96 Å, where Pb had 8 O at 2.44 to 2.84 Å. At a charge of +2, it has 8 O at 2.14 to 2.44 Å, where Pb had 8 O at 2.44 to 2.84 Å, and 4 O atoms have moved 0.6 to 0.7 Å towards the defect's site.", "The defect's own relaxation in DD-RSH-CAM gained 0.06 eV at +2, 0.03 eV at +1 and 0.01 eV at 0.", "The following capture's numbers are only for information, and aren't settled, since one of its two states isn't counted as stable. At a charge of +2 the defect can capture an electron from the conduction-band bottom, which frees 2.45 eV. The atoms then move, by 7.6 amu^½ Å in mass-weighted distance, and give 1.91 eV to phonons, so the emission peaks at 0.54 eV. Of that relaxation, 0.26 eV is the correction for the cell's size, mostly for the ions' polarisation beyond it. The motion and its forces are only those within the cell. By the forces that set off that motion, the phonons' mean energy is 40 meV, and so the Huang–Rhys factor is 48. That makes the band 0.65 eV wide at half its height in the cold, and 0.81 eV at 300 K. The two states' parabolas cross 0.04 eV up, which is the classical barrier to capture without light. Any error in DD-RSH-CAM's gap passes into these energies. This capture is at the level (+2/+1), 1.41 eV above the valence-band top and 2.45 eV below the conduction-band bottom. That isn't among the levels above, since the state at a charge of +1 misses being stable by 0.12 eV where it comes nearest. In that state, with one unpaired electron and 53% of the atoms' spin on one Sn, it has 8 O at 2.10 to 2.94 Å, where Pb had 8 O at 2.44 to 2.84 Å, and lies 0.5 Å off the site."]}, "run_times": ["HSE06 single point, with a search for lower states, in our DFT code, 2 runs (60 atoms): 396 to 667 s each on 8 vCPUs (AMD EPYC, Intel Xeon).", "HSE06 relaxation, with a search for lower states, in our DFT code, 5 runs (60 atoms): 192 to 520 s each on 8 vCPUs (AMD EPYC, Intel Xeon).", "HSE06 band edges of the host in our DFT code (5 atoms): 8 s on 16 vCPUs (AMD EPYC).", "HSE06 relaxation of the host's own cell in our DFT code (5 atoms): 46 s on 8 vCPUs (Intel Xeon).", "HSE06 band edges of the host in our DFT code (5 atoms): 23 s on 8 vCPUs (Intel Xeon).", "DD-RSH-CAM single point, with a search for lower states, in our DFT code, 2 runs (60 atoms): 433 to 786 s each on 8 vCPUs (AMD EPYC, Intel Xeon).", "DD-RSH-CAM relaxation, with a search for lower states, in our DFT code, 5 runs (60 atoms): 430 to 947 s each on 8 vCPUs (AMD EPYC, Intel Xeon).", "DD-RSH-CAM band edges of the host in our DFT code (5 atoms): 13 s on 16 vCPUs (AMD EPYC).", "DD-RSH-CAM relaxation of the host's own cell in our DFT code (5 atoms): 74 s on 8 vCPUs (Intel Xeon).", "DD-RSH-CAM band edges of the host in our DFT code (5 atoms): 29 s on 8 vCPUs (AMD EPYC).", "HSE06 single point of a reference in our DFT code, 2 runs (1 to 2 atoms): 18 to 22 s each on 8 vCPUs (AMD EPYC).", "r²SCAN single point, with a search for lower states, in our DFT code, 3 runs (60 atoms): 57 to 102 s each on 8 vCPUs (Intel Xeon).", "r²SCAN single point of a reference in our DFT code, 2 runs (1 to 2 atoms): 3 to 4 s each on 8 vCPUs (AMD EPYC).", "G₀W₀ of the host in our DFT code (5 atoms): 7 s on 16 vCPUs (AMD EPYC).", "G₀W₀ of a doped supercell in our DFT code, 2 runs (60 atoms): 47 to 48 s each on 16 vCPUs (AMD EPYC)."]}